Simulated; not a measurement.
{"series": "Capture at the levels of N_O–v_Al in α-Al₂O₃", "what_changes": "the charge", "about": "These values are gathered from the members' own records, and the series may have further members that aren't given here. A pair of members is compared in the methods that have both. The methods disagree on it if two put it in opposite orders, each by more than any stated margin, and it's otherwise too close to tell if one is within that margin. Signs are counted likewise. A percentage is null where the mean size is within the margin. Agreement between methods doesn't show that they're right.", "quantities": [{"quantity": "the level above the valence band, in eV", "methods_and_checks": ["DFT, in supercells of 120 to 224 sites, with the screened hybrid HSE06, r²SCAN with 1/ε∞ of exact exchange (DD-r²SCAN), the middle-range hybrid HISS and plain r²SCAN. Each has its own band edges and its own curves, along the line between the two charges' minima. A small v is a vacancy. HSE06's levels passed their lab check, missing 55 measured ones, mostly in Si, Ge and GaN, by 0.13 eV on average (10% of the gap), while HISS's and r²SCAN's failed it. HSE06's differences within a host missed by 0.14 eV, nearly their own mean size, its only three in oxides were about 0.4 eV too shallow, and no gate oxide or silicon nitride was checked."], "members": [{"member": "(+3/+2)", "note": "+3 is never the stable charge. Its own record has further notes. The search for starts, in HSE06 or r²SCAN, met a state well under its own lowest N_O–v_Al(+3), at this charge or another, in which the host had rearranged further or another defect had formed. That state wasn't taken as a start. The search for starts, in HSE06 or r²SCAN, met a state well under its own lowest N_O–v_Al(+2), at this charge or another, in which the host had rearranged further or another defect had formed. That state wasn't taken as a start.", "HSE06": 0.81, "DD-r²SCAN": 1.87, "HISS": 1.31}, {"member": "(0/-1)", "note": "Its own record has further notes. In N_O–v_Al(0), N has left its site. The search for starts, in HSE06 or r²SCAN, met a state well under its own lowest N_O–v_Al(0), at this charge or another, in which the host had rearranged further or another defect had formed. That state wasn't taken as a start.", "HSE06": 2.47, "DD-r²SCAN": 3.58, "HISS": 3.07, "r²SCAN": 1.69}, {"member": "(-2/-3)", "note": "-2 is never the stable charge.", "HSE06": 2.87, "DD-r²SCAN": 3.94, "HISS": 3.46, "r²SCAN": 2.16}], "agreement": {"margin": 0.03, "all methods": {"on_each_member's_sign": {"disagree": 0}, "on_each_pair's_order": {"disagree": 0}}, "DD-r²SCAN against HSE06": {"on_each_member's_sign": {"disagree": 0}, "on_each_pair's_order": {"disagree": 0}, "mean_difference": 1.08, "mean_absolute_difference_as_percent_of_the_mean_size": 52.7, "mean_absolute_difference_in_changes_between_members_as_percent_of_their_mean_size": 2.4}, "HISS against HSE06": {"on_each_member's_sign": {"disagree": 0}, "on_each_pair's_order": {"disagree": 0}, "mean_difference": 0.563, "mean_absolute_difference_as_percent_of_the_mean_size": 27.5, "mean_absolute_difference_in_changes_between_members_as_percent_of_their_mean_size": 4.9}, "r²SCAN against HSE06": {"on_each_member's_sign": {"disagree": 0}, "on_each_pair's_order": {"disagree": 0}, "mean_difference": -0.745, "mean_absolute_difference_as_percent_of_the_mean_size": 27.9, "mean_absolute_difference_in_changes_between_members_as_percent_of_their_mean_size": 17.5}}}, {"quantity": "the mean of the two charges' relaxation energies, in eV", "methods_and_checks": ["DFT, in supercells of 120 to 224 sites, with the screened hybrid HSE06, r²SCAN with 1/ε∞ of exact exchange (DD-r²SCAN), the middle-range hybrid HISS and plain r²SCAN. Each has its own band edges and its own curves, along the line between the two charges' minima. A small v is a vacancy. These missed their lab check: 20 in HSE06, mostly in GaN, were too large by 0.17 eV on average (53% of their mean), as an offset and not a factor, though changes within a host were good to 28%."], "members": [{"member": "(+3/+2)", "note": "+3 is never the stable charge. Its own record has further notes.", "HSE06": 1.42, "DD-r²SCAN": 1.68, "HISS": 1.68}, {"member": "(0/-1)", "note": "Its own record has further notes. In N_O–v_Al(0), N has left its site.", "DD-r²SCAN": 2.3, "HISS": 2.29, "r²SCAN": 1.71}, {"member": "(-2/-3)", "note": "-2 is never the stable charge.", "HSE06": 1.52, "DD-r²SCAN": 1.75, "HISS": 1.77, "r²SCAN": 1.25}]}, {"quantity": "the classical barrier to capturing an electron, in eV, where the level is in the gap and the curves give one under 2.5", "methods_and_checks": ["DFT, in supercells of 120 to 224 sites, with the screened hybrid HSE06, r²SCAN with 1/ε∞ of exact exchange (DD-r²SCAN), the middle-range hybrid HISS and plain r²SCAN. Each has its own band edges and its own curves, along the line between the two charges' minima. A small v is a vacancy. These missed their lab check: half of 16 in HSE06 were 0.12 to 2.3 eV where the measured activation energy is under 0.09, so a high one doesn't show that the real capture is slow."], "members": [{"member": "(+3/+2)", "note": "+3 is never the stable charge. Its own record has further notes. HSE06's is over 2.5."}, {"member": "(0/-1)", "note": "Its own record has further notes. In N_O–v_Al(0), N has left its site. HSE06's, DD-r²SCAN's, HISS's and r²SCAN's rest on an extended curve."}, {"member": "(-2/-3)", "note": "-2 is never the stable charge."}]}, {"quantity": "the classical barrier to capturing a hole, in eV, where the level is in the gap and the curves give one under 2.5", "methods_and_checks": ["DFT, in supercells of 120 to 224 sites, with the screened hybrid HSE06, r²SCAN with 1/ε∞ of exact exchange (DD-r²SCAN), the middle-range hybrid HISS and plain r²SCAN. Each has its own band edges and its own curves, along the line between the two charges' minima. A small v is a vacancy. These missed their lab check: half of 16 in HSE06 were 0.12 to 2.3 eV where the measured activation energy is under 0.09, so a high one doesn't show that the real capture is slow."], "members": [{"member": "(+3/+2)", "note": "+3 is never the stable charge. Its own record has further notes. DD-r²SCAN's rests on an extended curve.", "HSE06": 0.07, "DD-r²SCAN": 0.01, "HISS": 0.02}, {"member": "(0/-1)", "note": "Its own record has further notes. In N_O–v_Al(0), N has left its site. HSE06's is 0.0 to 0.2, by where the extension begins. DD-r²SCAN's, HISS's and r²SCAN's rest on an extended curve.", "r²SCAN": 0.07}, {"member": "(-2/-3)", "note": "-2 is never the stable charge. HSE06's, DD-r²SCAN's and HISS's rest on an extended curve."}]}]}